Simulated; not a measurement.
{"formula": "FeTiO4", "space_group": "I-4m2", "property": "magnetic ground state among collinear orders", "method": {"name": "r²SCAN+U (U = 2.5 eV on Fe and 1.4 eV on Ti)", "program": "dft", "known_error": "On oxides and halides with a U in our tests, it told rightly whether a magnet has a net moment or is an antiferromagnet in 158 of 184, missed measured ordered moments by 0.3 μB on average, and gave an order to 10 of 11 that really have none. Its competing phases and elements may have used any of our builds. Put on one zero, their energies agreed within 0.13 meV per atom in nine of ten, but about one magnetic run in fifty ended in another state."}, "notes": ["The moments are spins alone, and a site's is that within a sphere whose radius is about 0.4 of its atom's shortest bond.", "A label such as O2 counts that element's sites, in the structure's order.", "The polarisation is averaged over about 0.1 eV."], "caution": "Some of these results are doubtful; see the notes after them.", "values": {"magnetic_order": "ferromagnetic", "kind_of_order_is_decided_in_this_method": false, "net_moment_μB_per_formula_unit": 4.0, "magnetisation_T": 0.69, "site_moments_μB": {"Fe": [3.69, 3.32], "Ti": 0.04, "O2": 0.05}, "spin_polarisation_at_fermi_level_percent": 100, "whole_band_gap_of_the_insulating_spin_eV": 1.68, "list_of_orders": [{"order": "spins opposed in none of the Fe–Fe pairs at 3.79 Å and half at 5.40 Å", "energy_meV_per_magnetic_atom": -0.1}, {"order": "spins opposed in none of the Fe–Fe pairs at 3.79 Å and all at 5.40 Å", "energy_meV_per_magnetic_atom": 0.0}, {"order": "parallel spins", "energy_meV_per_magnetic_atom": 0}, {"order": "spins opposed in 1/4 of the Fe–Fe pairs at 3.79 Å and 3/4 at 5.40 Å", "energy_meV_per_magnetic_atom": 8.6}, {"order": "spins opposed in all of the Fe–Fe pairs at 3.79 Å and half at 5.40 Å", "energy_meV_per_magnetic_atom": 324}]}, "structure": {"cell": {"a": 3.788, "c": 9.371}, "sites": [["Fe", "2a", 0, 0, 0], ["Ti", "2c", 0, 0.5, 0.25], ["O", "4e", 0, 0, 0.2049], ["O", "4f", 0, 0.5, 0.0392]], "relaxed_in": "r²SCAN+U (U = 2.5 eV on Fe and 1.4 eV on Ti)", "starting_structure": "a calculated one from the Alexandria database"}, "ground_state": {"method": "r²SCAN+U", "program": "dft", "energy_above_hull_meV_per_atom": 131}, "notes_on_the_results": {"notes": ["By their coarse meshes of k-points, the list's energies can be several meV off.", "The magnetic order is undecided, since the lowest states are too close to rank with confidence. One of them has opposed spins and no net moment, and the values are for another. The pairs that O bridges at over 140° are Fe–O–Fe at 3.79 Å (158°).", "This is the lowest state found from seven collinear starts. The list's distances and energies, per Fe, are from rougher runs with fewer k-points, on the structure to which parallel spins first relaxed. With the two compared states relaxed and with the full k-points, the best other state (spins opposed in 1/4 of the pairs at 3.79 Å and 3/4 at 5.40 Å) lies 3.1 meV per Fe higher. The list leaves out further states, from +178 up.", "Parallel spins gain 10.1 meV per Fe by a distortion that changes the crystal's symmetry, to which an opposed order led, and the comparison allows for that.", "A distortion to a lower symmetry shifts atoms by up to 0.06 Å, which is averaged out in the structure that is given. Before that averaging, half of Fe has 6 O at 1.92 to 1.99 Å and half has 6 O at 1.87 to 1.93 Å.", "The electrons with a U may settle in several states, and this is the lowest that a search found in this cell.", "It is a half-metal, with its gap in the minority spin.", "The crystal comes out as a metal with its U, which suits insulators: a U favours moments, and an order of charges or orbitals that would open a gap can be missed."]}}